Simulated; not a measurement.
{"formula": "Ca4In3Sn", "space_group": "P4/mmm", "property": "Bader charges", "method": {"name": "r²SCAN, with Bader's analysis of the density", "program": "our DFT code", "known_error": "In our tests on over 100 crystals, our DFT code's and VASP's mean charges of an element differed by 0.01 e in the median, and by about 0.3 e at most, in perchlorates, where our DFT code's match a calculation with all the electrons."}, "notes": ["Sites are numbered by element in the order of the structure's list, and are given only where an element's atoms differ by 0.05 e or more.", "A Bader charge is not an oxidation state: in a salt it's usually smaller, and in an alloy it also counts how the atoms share the space.", "Our own script averages the atoms' charges, and gives any maximum of the density on a bond between two like atoms of a non-metal or metalloid to those atoms.", "Electrons between the atoms, as in an electride, count as an atom's unless the density has a maximum there.", "The values leave out spin–orbit coupling."], "structure": {"cell": {"a": 3.851, "c": 15.265}, "sites": [["Ca", "2g", 0, 0, 0.125], ["Ca", "2g", 0, 0, 0.3763], ["In", "1c", 0.5, 0.5, 0], ["In", "2h", 0.5, 0.5, 0.2478], ["Sn", "1d", 0.5, 0.5, 0.5]], "relaxed_in": "r²SCAN", "starting_structure": "a calculated one from the Alexandria database"}, "values": {"mean_charges_e": {"Ca": 1.31, "In": -1.27, "Sn": -1.44}, "charges_of_unlike_sites_e": {"In1": -1.32, "In2": -1.25}, "mean_basin_volumes_Å3": {"Ca": 15.5, "In": 40.7, "Sn": 42.3}}, "ground_state": {"method": "r²SCAN", "program": "our DFT code", "energy_above_hull_meV_per_atom": 58, "magnetic_order": "none"}, "run_times": {"this_property": ["Our DFT code, r²SCAN single point with Bader charges (8 atoms, 392 k-points): 19 s on 4 vCPUs (AMD EPYC)."]}}